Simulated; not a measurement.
{"series": "Guests put into the same voids of amorphous MoN, in which only the guest changes", "guest": "Pt", "host": "amorphous MoN", "what": "One extra Pt atom, put in turn into each cell's roomiest void and the roomiest that lies 4.5 Å or more from that, and the lowest way that was found out of the place in which it comes to rest. That can be the site of a host atom, which it has pushed away. These are single hops, often uphill or with neighbours moving too, and not a path across the film.", "method": "Plane-wave PAW DFT in our DFT code, in neutral cells at the host's own lattice, with a Gaussian smearing of 0.1 eV and no vibrational terms. r²SCAN relaxed the atoms to about 0.025 eV/Å, and ran climbing-image elastic bands to 0.06, at the one k-point (¼, ¼, ¼) and without the program's default test that a top has only one unstable direction. Its energies are single points with a search for lower electronic states, on a shifted 2×2×2 mesh, with a smooth cutoff centred on 570 eV, and are extrapolated to no smearing. PBEsol and RPBE have the same structures, scaled to the host's volume in that functional, with no relaxation or search of their own, so a very low barrier can come out negative. They start from r²SCAN's state, or for a foreign guest from V to Ni afresh, with a moment on it.", "search": "The learned potential PET-MAD-S 1.6 let the guest fall, up to six times, to any lower state that it found within 2 Å or behind a barrier under 0.3 eV. It then pulled it in up to 16 directions until it rested in a well 2 Å or more away, and relaxed up to six of those paths. r²SCAN ran up to four of the lowest. From r²SCAN's start, another learned potential then made bands to up to 32 points around the guest, and r²SCAN ran up to three of the lowest. Where r²SCAN met a lower start, both searches proposed again from there, for up to six rounds in all. r²SCAN's lowest band from the last start that moves the guest 1.8 Å or more is given, with any that ends in a well preferred. In 3 of the voids a like guest's result pointed to a much lower path or site, so its path, or its whole structure with this guest in its place, was tried too, with more rounds from any lower start. ", "definitions": "The solution energy is the cell's with the guest, less the host's and that of an atom of the guest's element. Where the host relaxed to a lower state once the guest was taken out, that state is the reference (host_settled_by_eV). The barrier is the path's top over its start, and the top over the element is the sum of those two. Any settling of the glass along the path counts in its top and end. Where the guest's resting place includes the chief moves of a still lower state, which the same cell reached once a guest was taken out in another run, that one is the reference (host_settled_in_another_run_by_eV). An element's reference is its crystal, relaxed in each functional: face-centred cubic Pt. A rate is (kT/h) exp(−barrier/kT), with that prefactor assumed, for a guest that is already at the start. It ignores the hop back, and so is no rate of diffusion. Neighbours lie within 0.45 Å of the sum of the two covalent radii. Charges and volumes are Bader's, and are null where the program warned of unstable basins at or beside the guest, and for Be, whose charges proved erratic. Moments are Hirshfeld's, and in a host that is otherwise no magnet a small one on the cell alone may be an artefact. atoms_near lists those within 3.6 Å of the guest, by their x, y and z from it in Å. band is at the one k-point, and gives each image's distance of the guest from its start in Å, and its energy in eV. Of the other bands, an unfinished one was usually stopped as too high, so its top is no saddle, and one to no well ends under 0.05 eV below its top. band's_warnings are the program's own codes. estimated_change_at_a_relaxed_volume_eV comes from the pressures and the bulk modulus, and isn't included in any value.", "lab_check": "This missed its check. It rests on three loose measurements of Cu's activation energy, with a mark of 25% on average. The last probably includes the energy of solution, and our mean top over the element is 58% under it. We found no value that we could use for amorphous Ta–N, Ta–Si–N, Ti–Si–N, W–N or a carbide. In 32 scored cases in metallic glasses the same barrier was on average 53% off, and too low in all. So these single hops' barriers and rates shouldn't be taken for those of long-range diffusion. No solution energy was checked.", "known_errors": "Sites differ, so in nitrides and carbides a case's mean solution energy has a standard error of about 0.24 eV (34% of its typical size), and its mean barrier one of 0.23 eV (18%). In other hosts those are 0.16 eV (26%) and 0.18 eV (16%). A missed path leaves a barrier too high, and a missed site leaves a solution energy too high and usually its barrier too low. A settling of the glass that no run exposed counts as binding, and leaves a solution energy too low. The later rounds of the search lowered the first round's top by over 0.1 eV in 161 of 791 voids. In 5% of hops the motion across the top is chiefly the host's, so the barrier of the guest's own step may differ. In 15 cases, a search twice as hard from another seed moved 90 solution energies by a mean of 0.24 eV (31% of their mean size): 22 down and 14 up by over 0.1 eV, and at worst by 2.0. It moved 88 barriers by a mean of 0.29 eV (22% of their mean size): 22 down and 24 up by over 0.1 eV, and at worst by 2.5. It moved those 15 cases' mean barriers by a mean of 0.16 eV (12% of their mean size). Going from the one k-point to the mesh moved 1309 barriers of voids and vacancies by a mean of 0.05 eV (5% of their mean size), and a 3×3×3 mesh then moved 16 voids' barriers by a mean of 0.02 eV (1% of their mean size). VASP's r²SCAN, on the same structures, differed from 23 barriers by a mean of 0.005 eV (0.5% of their mean size). The test of a top's order left 13 voids' barriers unchanged, 12 of them in metallic glasses. Three more, in trial cells of nitrides, gave no comparison, as the repeat found a lower start. No larger cell was tried.", "the_host": {"cells": "3 periodic cells with no surface, chosen from four or five for a low energy and no strong Bragg peak, though so small a cell can be partly ordered or demixed. Learned potentials quenched them from the melt (NEP89, under 1 GPa, at about 400 K/ps; PET-MAD-S 1.6 at about 200 K/ps), with springs to keep hot anions from pairing. The learned PET-MAD-S 1.6 annealed each briefly and kept whichever of 430 or more local disturbances, swaps of unlike atoms among them, lowered it, and r²SCAN relaxed it to about zero stress. Such a glass can still settle further, and a deposited film can be more porous, less pure or crystalline.", "atoms_in_a_cell": {"Mo": 56, "N": 56}, "in_r²SCAN_without_spin": {"density_g_cm3": 7.95, "one_cell's_rough_bulk_modulus_GPa": 240, "states_at_the_Fermi_level_per_eV_and_atom": 0.39, "mean_Bader_charges_e": {"Mo": 1.4, "N": -1.4}}}, "over_the_voids": {"barrier_eV": {"count": 6, "r²SCAN's_range": [0.38, 2.21], "r²SCAN's_standard_error": 0.32, "methods'_agreement_beyond_0.05_eV": {"on_each_member's_sign": {"agree": 6, "disagree": 0}, "on_each_pair's_order": {"agree": 14, "disagree": 0, "too_close_to_tell": 1}}}}, "voids": [{"cell": 1, "took_the_site_of_a_host_atom": "N", "solution_energy_eV": {"r²SCAN": 0.05, "PBEsol": -0.46, "RPBE": 0.31}, "barrier_eV": {"r²SCAN": 2.2, "PBEsol": 2.15, "RPBE": 2.1}, "top_over_the_element_eV": {"r²SCAN": 2.26, "PBEsol": 1.69, "RPBE": 2.42}, "end_over_start_eV": {"r²SCAN": 1.65, "PBEsol": 1.45, "RPBE": 1.59}, "log10_of_the_hop's_rate_per_s": {"100 °C": {"r²SCAN": -16.9, "PBEsol": -16.1, "RPBE": -15.5, "spread": 1.4}, "400 °C": {"r²SCAN": -3.4, "PBEsol": -2.9, "RPBE": -2.6, "spread": 0.8}}, "in_r²SCAN": {"start's_distance_from_the_void_Å": 1.5, "at_the_start": {"neighbours": {"Mo": {"count": 7, "shortest_Å": 2.47, "mean_Å": 2.76}}, "charge_e": -0.85, "volume_Å³": 20.5, "moment_μB": 0.0}, "host_atoms_displaced_over_1_Å_at_the_start": {"N": 3}, "rise_in_the_cell's_pressure_on_insertion_GPa": -0.27, "estimated_change_at_a_relaxed_volume_eV": {"solution_energy": 0.0, "barrier": -0.02}, "at_the_top": {"neighbours": {"Mo": {"count": 5, "shortest_Å": 2.48, "mean_Å": 2.73}, "N": {"count": 1, "shortest_Å": 2.42, "mean_Å": 2.42}}, "charge_e": -0.77, "volume_Å³": 24.0, "moment_μB": 0.0, "cell's_moment_μB": 0.3, "atoms_near": "N 0.69 2.25 0.57; Mo -2.37 0.24 -0.69; Mo 0.80 1.07 2.27; Mo 2.47 -1.04 -0.20; Mo -0.42 -2.65 -0.81; N 2.47 0.03 1.63; N 1.40 -2.63 0.00; N 2.17 -0.63 -2.00; Mo -1.34 2.45 1.17; N -2.30 -1.72 -1.07; Mo 0.53 3.20 -1.11; N -2.97 1.69 0.47; Mo -2.42 -2.32 0.97; Mo 0.56 -1.40 -3.16"}, "moving_most_across_the_top": "the guest", "at_the_end": {"neighbours": {"Mo": {"count": 8, "shortest_Å": 2.45, "mean_Å": 2.94}, "N": {"count": 2, "shortest_Å": 2.17, "mean_Å": 2.31}}, "charge_e": -0.65, "volume_Å³": 22.6, "moment_μB": 0.0}, "jump_Å": 3.0, "neighbours_left_behind": 3, "other_atoms_that_moved_over_1_Å": ["Mo 1.3", "N 1.1", "Mo 1.1"], "band": [[0.0, 0.0], [0.2, 0.58], [0.6, 1.11], [1.0, 1.58], [1.0, 1.49], [2.1, 2.14], [3.0, 1.71]], "other_bands'_tops_eV": ["2.22", "2.22", "2.23", "3.72 (unfinished)"], "proposed_paths_that_gave_no_band": 1, "moved_with_spin": false, "rise_in_the_cell's_pressure_from_start_to_top_GPa": 1.34}}, {"cell": 1, "solution_energy_eV": {"r²SCAN": 1.06, "RPBE": 1.16}, "barrier_eV": {"r²SCAN": 0.38, "PBEsol": 0.45, "RPBE": 0.41}, "top_over_the_element_eV": {"r²SCAN": 1.44, "PBEsol": 1.21, "RPBE": 1.57}, "end_over_start_eV": {"r²SCAN": -0.59, "PBEsol": -0.5, "RPBE": -0.53}, "log10_of_the_hop's_rate_per_s": {"100 °C": {"r²SCAN": 7.7, "PBEsol": 6.8, "RPBE": 7.3, "spread": 0.9}, "400 °C": {"r²SCAN": 10.3, "PBEsol": 9.8, "RPBE": 10.0, "spread": 0.5}}, "in_r²SCAN": {"start's_distance_from_the_void_Å": 1.9, "at_the_start": {"neighbours": {"Mo": {"count": 6, "shortest_Å": 2.61, "mean_Å": 2.83}, "N": {"count": 3, "shortest_Å": 2.01, "mean_Å": 2.17}}, "charge_e": 0.02, "volume_Å³": 18.2, "moment_μB": 0.0}, "host_atoms_displaced_over_1_Å_at_the_start": {}, "rise_in_the_cell's_pressure_on_insertion_GPa": 1.53, "estimated_change_at_a_relaxed_volume_eV": {"solution_energy": -0.04, "barrier": 0.01}, "at_the_top": {"neighbours": {"Mo": {"count": 6, "shortest_Å": 2.5, "mean_Å": 2.77}, "N": {"count": 2, "shortest_Å": 2.06, "mean_Å": 2.28}}, "charge_e": -0.25, "volume_Å³": 18.8, "moment_μB": 0.0, "atoms_near": "N -1.83 -0.15 -0.93; N 0.34 -1.69 1.81; Mo 1.96 -0.45 1.50; Mo -2.43 -0.05 0.88; N 2.36 1.11 0.05; N 2.01 -1.76 -0.31; Mo 1.29 1.80 -1.62; Mo -0.78 -0.12 -2.66; Mo 1.05 2.49 0.90; N 0.16 -1.82 -2.49; N -1.43 0.32 2.74; N 1.22 1.29 2.57; Mo 1.97 -0.96 -2.25; N -0.04 3.05 -0.83; N -2.45 -1.93 1.32"}, "moving_most_across_the_top": "the guest", "at_the_end": {"neighbours": {"Mo": {"count": 7, "shortest_Å": 2.64, "mean_Å": 2.87}, "N": {"count": 2, "shortest_Å": 2.02, "mean_Å": 2.02}}, "charge_e": -0.23, "volume_Å³": 20.4, "moment_μB": 0.0}, "jump_Å": 2.62, "neighbours_left_behind": 6, "other_atoms_that_moved_over_1_Å": [], "band": [[0.0, 0.0], [0.9, 0.34], [1.5, 0.05], [2.4, -0.59], [1.7, 0.0], [1.5, 0.03], [1.7, 0.08], [2.1, 0.13], [2.3, -0.43], [2.6, -0.63]], "other_bands'_tops_eV": ["0.34", "0.35", "1.15 (unfinished)", "1.15 (unfinished)"], "moved_with_spin": false, "rise_in_the_cell's_pressure_from_start_to_top_GPa": -0.15}}, {"cell": 2, "solution_energy_eV": {"PBEsol": 0.59, "RPBE": 0.94}, "barrier_eV": {"PBEsol": 0.89, "RPBE": 0.56}, "top_over_the_element_eV": {"PBEsol": 1.49}, "end_over_start_eV": {"PBEsol": -0.28, "RPBE": -0.33}, "log10_of_the_hop's_rate_per_s": {"100 °C": {"r²SCAN": 2.7, "PBEsol": 0.8, "RPBE": 5.3, "spread": 4.5}, "400 °C": {"r²SCAN": 7.5, "PBEsol": 6.5, "RPBE": 8.9, "spread": 2.4}}, "host_settled_by_eV": {"r²SCAN": 0.25}, "in_r²SCAN": {"start's_distance_from_the_void_Å": 0.8, "at_the_start": {"neighbours": {"Mo": {"count": 7, "shortest_Å": 2.58, "mean_Å": 2.81}, "N": {"count": 2, "shortest_Å": 2.22, "mean_Å": 2.23}}, "charge_e": -0.37, "volume_Å³": 18.1, "moment_μB": 0.0}, "host_atoms_displaced_over_1_Å_at_the_start": {"N": 1}, "rise_in_the_cell's_pressure_on_insertion_GPa": 1.39, "estimated_change_at_a_relaxed_volume_eV": {"solution_energy": -0.03, "barrier": -0.18}, "at_the_top": {"neighbours": {"Mo": {"count": 4, "shortest_Å": 2.49, "mean_Å": 2.57}, "N": {"count": 1, "shortest_Å": 2.51, "mean_Å": 2.51}}, "charge_e": -0.63, "volume_Å³": 21.6, "moment_μB": 0.0}, "moving_most_across_the_top": "the guest", "at_the_end": {"neighbours": {"Mo": {"count": 7, "shortest_Å": 2.49, "mean_Å": 2.76}, "N": {"count": 1, "shortest_Å": 2.16, "mean_Å": 2.16}}, "charge_e": -0.82, "volume_Å³": 21.0, "moment_μB": 0.0}, "jump_Å": 2.16, "neighbours_left_behind": 5, "other_atoms_that_moved_over_1_Å": ["N 1.8"], "band": [[0.0, 0.0], [0.1, 0.45], [0.2, 0.07], [0.4, 0.38], [1.0, 0.74], [1.9, 0.45], [2.0, 0.24], [2.1, 0.19], [2.1, 0.03], [2.1, 0.29], [2.2, -0.27]], "other_bands'_tops_eV": ["1.43", "1.65", "1.59 (to no well)", "1.65 (unfinished)", "3.21 (unfinished)"], "moved_with_spin": false, "rise_in_the_cell's_pressure_from_start_to_top_GPa": 2.13}}, {"cell": 2, "barrier_eV": {"PBEsol": 1.6, "RPBE": 1.77}, "end_over_start_eV": {"PBEsol": 1.43, "RPBE": 1.64}, "log10_of_the_hop's_rate_per_s": {"100 °C": {"r²SCAN": -12.5, "PBEsol": -8.7, "RPBE": -11.0, "spread": 3.8}, "400 °C": {"r²SCAN": -1.0, "PBEsol": 1.2, "RPBE": -0.1, "spread": 2.2}}, "in_r²SCAN": {"start's_distance_from_the_void_Å": 1.5, "at_the_start": {"neighbours": {"Mo": {"count": 7, "shortest_Å": 2.35, "mean_Å": 2.77}, "N": {"count": 1, "shortest_Å": 2.4, "mean_Å": 2.4}}, "charge_e": -0.83, "volume_Å³": 21.1, "moment_μB": 0.0, "cell's_moment_μB": 0.5}, "host_atoms_displaced_over_1_Å_at_the_start": {"Mo": 1, "N": 3}, "estimated_change_at_a_relaxed_volume_eV": {"barrier": -0.01}, "at_the_top": {"neighbours": {"Mo": {"count": 6, "shortest_Å": 2.48, "mean_Å": 2.7}, "N": {"count": 1, "shortest_Å": 2.18, "mean_Å": 2.18}}, "charge_e": -0.63, "volume_Å³": 19.5, "moment_μB": 0.0, "cell's_moment_μB": 1.8, "atoms_near": "N -0.60 -0.46 2.04; Mo 0.10 1.80 -1.70; Mo 0.57 -2.16 1.25; N -0.52 -2.48 -0.45; Mo -0.49 1.72 1.86; Mo 0.80 -1.68 -1.86; N -2.38 1.23 0.62; N -0.09 2.80 0.13; N 0.92 0.26 -2.70; Mo 2.81 -0.45 0.69; N 2.03 -2.12 -0.28; Mo -2.79 0.10 -1.08; Mo -2.64 -0.01 2.17; Mo -2.33 -2.51 0.25"}, "moving_most_across_the_top": "the guest", "at_the_end": {"neighbours": {"Mo": {"count": 7, "shortest_Å": 2.5, "mean_Å": 2.77}, "N": {"count": 2, "shortest_Å": 2.28, "mean_Å": 2.37}}, "charge_e": -0.6, "volume_Å³": 19.1, "moment_μB": 0.0, "cell's_moment_μB": 1.0}, "jump_Å": 2.74, "neighbours_left_behind": 6, "other_atoms_that_moved_over_1_Å": [], "band": [[0.0, 0.0], [0.2, 0.07], [0.6, 0.25], [0.8, 0.45], [1.2, 0.7], [1.6, 1.27], [2.2, 1.85], [2.7, 1.66]], "other_bands'_tops_eV": ["3.16", "2.05 (to no well)", "2.30 (unfinished)", "2.40 (unfinished)"], "proposed_paths_that_gave_no_band": 3, "moved_with_spin": false, "rise_in_the_cell's_pressure_from_start_to_top_GPa": 0.19}}, {"cell": 3, "solution_energy_eV": {"r²SCAN": -0.05, "PBEsol": -0.19, "RPBE": 0.25}, "barrier_eV": {"r²SCAN": 2.21, "PBEsol": 2.13, "RPBE": 2.05}, "top_over_the_element_eV": {"r²SCAN": 2.16, "PBEsol": 1.94, "RPBE": 2.3}, "end_over_start_eV": {"r²SCAN": 2.0, "PBEsol": 2.02, "RPBE": 1.85}, "log10_of_the_hop's_rate_per_s": {"100 °C": {"r²SCAN": -16.9, "PBEsol": -15.9, "RPBE": -14.8, "spread": 2.1}, "400 °C": {"r²SCAN": -3.4, "PBEsol": -2.8, "RPBE": -2.2, "spread": 1.2}}, "host_settled_in_another_run_by_eV": {"r²SCAN": 0.31}, "in_r²SCAN": {"start's_distance_from_the_void_Å": 1.8, "at_the_start": {"neighbours": {"Mo": {"count": 6, "shortest_Å": 2.69, "mean_Å": 2.85}, "N": {"count": 2, "shortest_Å": 2.07, "mean_Å": 2.1}}, "charge_e": -0.26, "volume_Å³": 19.3, "moment_μB": 0.0, "cell's_moment_μB": 0.4, "atoms_near": "N -1.43 0.01 -1.50; N -1.04 -0.78 1.69; Mo 2.30 1.14 -0.80; Mo 1.15 -2.17 -1.18; Mo 2.33 -1.23 0.87; Mo 0.10 0.75 -2.71; Mo -2.77 0.06 0.82; N 0.66 2.41 -1.65; N 2.71 -0.87 -1.16; N 1.23 2.67 0.91; N 1.59 -0.65 2.70; N 0.62 -1.24 -2.90; Mo 1.76 1.38 2.32; N 1.01 -2.93 0.91; N -2.09 1.77 1.86; N -0.82 -3.03 -1.38; N -2.97 -1.85 0.18; Mo 0.13 -2.10 2.81; Mo -1.26 0.45 3.26; N 3.29 0.66 1.07; Mo -1.43 -1.61 -2.88"}, "host_atoms_displaced_over_1_Å_at_the_start": {"Mo": 2, "N": 3}, "rise_in_the_cell's_pressure_on_insertion_GPa": 1.22, "estimated_change_at_a_relaxed_volume_eV": {"solution_energy": -0.06, "barrier": -0.06}, "at_the_top": {"neighbours": {"Mo": {"count": 8, "shortest_Å": 2.69, "mean_Å": 2.85}, "N": {"count": 3, "shortest_Å": 2.23, "mean_Å": 2.32}}, "charge_e": -0.21, "volume_Å³": 17.8, "moment_μB": 0.0, "cell's_moment_μB": 0.2, "atoms_near": "N 1.83 0.32 -1.23; N -0.57 -2.03 -1.02; N -0.96 -0.26 2.16; Mo -1.59 -1.95 0.97; Mo -1.52 -0.70 -2.14; Mo 0.17 1.42 -2.34; Mo 0.54 1.28 2.38; Mo 1.93 2.00 -0.11; N -2.69 -0.67 -0.40; N 2.34 0.72 1.38; N -1.14 2.15 1.49; Mo -2.56 0.72 1.15; Mo 1.17 -1.19 -2.45; Mo -1.71 2.69 -0.39; N 0.22 3.05 -1.00; N -1.90 1.48 -2.22; N 0.00 -2.79 2.05; Mo 3.38 -0.81 -0.47"}, "moving_most_across_the_top": "the guest", "at_the_end": {"neighbours": {"Mo": {"count": 8, "shortest_Å": 2.65, "mean_Å": 2.77}, "N": {"count": 2, "shortest_Å": 2.41, "mean_Å": 2.46}}, "charge_e": -0.38, "volume_Å³": 17.3, "moment_μB": 0.0}, "jump_Å": 2.68, "neighbours_left_behind": 5, "other_atoms_that_moved_over_1_Å": [], "band": [[0.0, 0.0], [0.2, 0.42], [0.8, 1.54], [1.4, 1.82], [1.8, 1.98], [2.3, 2.13], [2.6, 1.97], [2.7, 2.05], [2.7, 2.02]], "band's_warnings": ["neb_end_point"], "other_bands'_tops_eV": ["2.13", "2.40", "2.48 (unfinished)", "4.25 (unfinished)"], "moved_with_spin": false, "rise_in_the_cell's_pressure_from_start_to_top_GPa": 0.74}}, {"cell": 3, "solution_energy_eV": {"r²SCAN": 1.32, "PBEsol": 0.95, "RPBE": 1.52}, "barrier_eV": {"r²SCAN": 1.22, "PBEsol": 1.54, "RPBE": 1.06}, "top_over_the_element_eV": {"r²SCAN": 2.54, "PBEsol": 2.49, "RPBE": 2.58}, "end_over_start_eV": {"r²SCAN": 0.4, "PBEsol": 0.82, "RPBE": 0.19}, "log10_of_the_hop's_rate_per_s": {"100 °C": {"r²SCAN": -3.6, "PBEsol": -7.9, "RPBE": -1.4, "spread": 6.5}, "400 °C": {"r²SCAN": 4.0, "PBEsol": 1.6, "RPBE": 5.2, "spread": 3.6}}, "host_settled_by_eV": {"r²SCAN": 0.27}, "in_r²SCAN": {"start's_distance_from_the_void_Å": 0.2, "at_the_start": {"neighbours": {"Mo": {"count": 9, "shortest_Å": 2.59, "mean_Å": 2.9}, "N": {"count": 2, "shortest_Å": 2.01, "mean_Å": 2.08}}, "charge_e": -0.17, "volume_Å³": 16.6, "moment_μB": 0.0, "atoms_near": "N 0.96 -1.75 0.26; N -1.57 1.17 -0.90; Mo -2.30 -0.78 -0.90; N 2.55 0.56 0.50; Mo 2.29 -0.97 -1.11; Mo 1.29 1.82 1.60; Mo -1.01 -1.24 2.24; Mo -0.91 2.62 0.47; N -0.80 -1.38 -2.35; N -0.64 1.61 2.29; N -2.65 -0.35 1.19; N 1.57 0.35 -2.50; Mo -0.62 0.67 -2.89; Mo 1.13 2.22 -1.73; Mo 2.42 -0.93 1.82; Mo 0.16 -3.00 -1.32; N 1.06 3.21 0.06"}, "host_atoms_displaced_over_1_Å_at_the_start": {}, "rise_in_the_cell's_pressure_on_insertion_GPa": 1.01, "estimated_change_at_a_relaxed_volume_eV": {"solution_energy": -0.04, "barrier": -0.16}, "at_the_top": {"neighbours": {"Mo": {"count": 9, "shortest_Å": 2.65, "mean_Å": 2.97}, "N": {"count": 2, "shortest_Å": 2.05, "mean_Å": 2.21}}, "charge_e": -0.31, "volume_Å³": 18.6, "moment_μB": 0.0}, "moving_most_across_the_top": "the guest", "at_the_end": {"neighbours": {"Mo": {"count": 7, "shortest_Å": 2.61, "mean_Å": 3.0}, "N": {"count": 2, "shortest_Å": 1.98, "mean_Å": 2.01}}, "charge_e": 0.03, "volume_Å³": 18.4, "moment_μB": 0.0}, "jump_Å": 2.11, "neighbours_left_behind": 6, "other_atoms_that_moved_over_1_Å": ["Mo 1.7", "N 1.2", "N 1.2"], "band": [[0.0, 0.0], [0.1, 0.35], [0.4, 0.66], [0.6, 0.57], [0.6, 0.87], [1.1], [2.1, 0.5]], "other_bands'_tops_eV": ["1.54", "1.73", "1.92 (unfinished)", "2.23 (unfinished)", "2.70 (unfinished)"], "moved_with_spin": false, "rise_in_the_cell's_pressure_from_start_to_top_GPa": 1.86}}], "run_times": ["a search for paths on the learned potential PET-MAD-S 1.6 (113 atoms): 5,371 s on 16 vCPUs (Intel Xeon).", "r²SCAN relaxations and elastic bands in our DFT code, for a guest in a void, 23 runs (113 atoms): 17 to 291 s each on one H100.", "searches for saddles and their ends with a learned potential, and not DFT, 9 runs (113 atoms): 94 to 192 s each on one shared H100.", "a search for paths on the learned potential PET-MAD-S 1.6, 5 runs (113 atoms): 1,001 to 3,090 s each on 4 vCPUs (AMD EPYC, Intel Xeon).", "searches for lower electronic states, and single points in r²SCAN, PBEsol and RPBE, in our DFT code, 9 runs (112 to 113 atoms): 33 to 193 s each on one H100.", "r²SCAN relaxation of an element's crystal in our DFT code (1 atoms): 10 s on 8 vCPUs (AMD EPYC).", "PBEsol relaxation of an element's crystal in our DFT code (1 atoms): 7 s on 8 vCPUs (AMD EPYC).", "RPBE relaxation of an element's crystal in our DFT code (1 atoms): 7 s on 8 vCPUs (AMD EPYC).", "searches for lower electronic states, and single points in r²SCAN, PBEsol and RPBE, in our DFT code, 3 runs (112 atoms): 1,037 to 2,302 s each on 16 vCPUs (Intel Xeon)."]}